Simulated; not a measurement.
{"formula": "Ba2As2Te5", "space_group": "P2_1", "property": "refractive index and optical absorption", "method": {"name": "r²SCAN+rVV10 by independent particles, moved to HSE06's gap, without excitons, local fields, phonons or spin–orbit coupling", "program": "dft", "known_error": "In our tests on 54 crystals with direct gaps over 1.2 eV, it missed the refractive index measured below the gap by 3% on average, while Abbe numbers were about a quarter too high, and absorption near the edge was often only half the measured."}, "notes": ["Local fields, which are strong in a molecule or a molecular ion, would lower the index most along its bonds, and can halve the birefringence. If p, d or f levels of Te form a band edge, spin–orbit coupling mixes them, which can brighten a weak or forbidden transition, though not one that parity forbids, and can shrink the spread between polarisations."], "caution": "Some of these results are doubtful; see the notes after them.", "values": {"refractive_index_at_long_wavelengths": 3.6, "electronic_permittivity": 13.0, "refractive_index_at_589_nm": 3.46, "refractive_index_at_589_nm_by_polarisation": {"at 40° from a": 3.34, "at 13° from c": 3.56, "along b": 3.53}, "birefringence_at_long_wavelengths": 0.532, "birefringence_at_589_nm": 0.219, "abbe_number": null, "onset_of_direct_absorption_at_1_per_μm_eV": 0.77, "onset_above_band_gap_eV": 0.07, "onset_of_direct_absorption_at_10_per_μm_eV": 1.17, "direct_absorption_at_589_nm_per_μm": 30, "efficiency_of_an_ideal_solar_cell_0.5_μm_thick_by_direct_absorption_percent": 21.9}, "structure": {"cell": {"a": 9.91, "b": 13.246, "c": 10.715, "beta": 117.32}, "sites": [["Ba", "2a", 0.0798, 0, 0.1427], ["Ba", "2a", 0.1772, 0.3447, 0.3442], ["Ba", "2a", 0.3266, 0.8429, 0.6456], ["Ba", "2a", 0.4158, 0.4924, 0.8421], ["As", "2a", 0.0375, 0.5694, 0.5067], ["As", "2a", 0.212, 0.2694, 1.0005], ["As", "2a", 0.2245, 0.1498, 0.7455], ["As", "2a", 0.3901, 0.6938, 0.2596], ["Te", "2a", 0.0573, 0.3831, 0.6121], ["Te", "2a", 0.0633, 0.75, 0.0242], ["Te", "2a", 0.1126, 0.6684, 0.7392], ["Te", "2a", 0.2016, 0.9782, 0.8623], ["Te", "2a", 0.2725, 0.5958, 0.4633], ["Te", "2a", 0.2999, 0.4516, 0.1067], ["Te", "2a", 0.332, 0.1079, 0.5641], ["Te", "2a", 0.3772, 0.1716, 0.237], ["Te", "2a", 0.4388, 0.8742, 0.3719], ["Te", "2a", 0.4974, 0.7214, 0.0693]], "relaxed_in": "r²SCAN+rVV10", "starting_structure": "a guess, made by putting other elements into another crystal's structure, and relaxing or resizing it with learned potentials"}, "ground_state": {"method": "r²SCAN+rVV10", "program": "dft", "energy_above_hull_meV_per_atom": 6, "magnetic_order": "none"}, "notes_on_the_results": {"notes": ["Every transition is moved up by 0.27 eV, which makes the least direct gap 0.71 eV, as in HSE06. That is also its band gap, to within 0.02 eV.", "The transition across r²SCAN+rVV10's least direct gap, at Γ, is weak: its Kane energy 2|p|²/m is 0.03 eV, as a mean over polarisations. The first transition at that point whose mean Kane energy is 1 eV or more lies 1.43 eV higher.", "Some polarisation reaches 1 per μm at 0.75 eV, and at 1.05 eV all of them do, a spread of 0.30 eV. The first polarisation lies perpendicular to the ab plane and the last along b, 90° apart.", "Up to 8 eV, the mean ε₂, smoothed by 0.1 eV, has peaks of 7.5 at 1.3 eV, 9.6 at 2.0 eV and 10 at 4.9 eV.", "Light of 589 nm lies above the direct gap, so the index there is the real part of a complex one, which we haven't tested and which can change fast with the wavelength. The mean index doesn't rise from 656 nm to 486, where it is 3.75 and 3.16, so it has no Abbe number.", "Sunlight (AM1.5G) offers 60.7 mA/cm² above the band gap of 0.70 eV, of which a film 500 nm thick on a mirror, with no reflection at its front, absorbs 56.6. With only the radiative loss of a perfect absorber with that gap, a film's efficiency would be 21.9%.", "Spin–orbit coupling, which is left out, narrows the least direct gap by 0.06 eV, and may move the onsets by as much.", "The onsets share the error of HSE06's gap. In our tests on 27 semiconductors to which it gave under 1 eV, HSE06 missed the measured gap by 0.2 eV on average.", "The remaining notes are on the crystal's structure and ground state.", "The ground state's band edges weren't searched for again with spin–orbit coupling, so its gap with that may be too wide.", "In r²SCAN+rVV10, a gap as narrow as this crystal's is often half the real one, or less."]}, "run_times": {"this_property": ["HSE06 single point with band energies (36 atoms, 4 k-points, bands at 9 k-points): 2.3 min on 32 vCPUs (Intel Xeon).", "r²SCAN+rVV10 single point with independent-particle optics (36 atoms, 32 k-points, 512 bands, k·p interpolation between the k-points): 3.6 min on 16 vCPUs (AMD EPYC).", "r²SCAN+rVV10 single point with independent-particle optics (36 atoms, 32 k-points, 1 k-point for the optics, 88 empty bands): 3.0 min on 16 vCPUs (AMD EPYC).", "Together these used 3.0 vCPU-hours."]}}